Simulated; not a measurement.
{"series": "Ions by the loss of X from In(NMe3)X, in the gas", "what_changes": "the ligand X", "about": "These values are gathered from the members' own records, and the series may have further members that aren't given here. A pair of members is compared in the methods that have both. The methods disagree on it if two put it in opposite orders, each by more than any stated margin, and it's otherwise too close to tell if one is within that margin. Signs are counted likewise. A percentage is null where the mean size is within the margin. Agreement between methods doesn't show that they're right.", "quantities": [{"quantity": "the threshold at 0 K of dissociative attachment, with the electron on what is lost, in eV", "methods_and_checks": ["A threshold is the least energy that an electron has to bring for the parts at rest, with no barrier or resonance calculated, and a negative one means that the step gives out energy. Single points in PySCF, in a triple-zeta basis with diffuse functions (quadruple zeta for CCSD(T)), on ωB97X-D3(BJ) structures, with a shared spin–orbit shift and, unless the value is vertical, zero-point energy. A member may never have been made. Each ion has the lowest form that any start reached. Other isomers weren't searched for, and may lie lower. Thresholds of attachment aren't checked against measurements."], "members": [{"member": "e⁻ + InH(NMe3) → In(NMe3) + H⁻ (X = H)", "ωB97M-V": 1.9, "PBE0-D3(BJ)": 1.9, "r²SCAN-D4": 1.87, "B2GP-PLYP-D3(BJ)": 2.0, "CCSD(T)": 1.9}, {"member": "e⁻ + InMe(NMe3) → In(NMe3) + CH3⁻ (X = Me)", "ωB97M-V": 2.3, "PBE0-D3(BJ)": 2.27, "r²SCAN-D4": 2.22, "B2GP-PLYP-D3(BJ)": 2.28, "CCSD(T)": 2.26}, {"member": "e⁻ + InCl(NMe3) → In(NMe3) + Cl⁻ (X = Cl)", "ωB97M-V": 1.05, "PBE0-D3(BJ)": 1.02, "r²SCAN-D4": 1.04, "B2GP-PLYP-D3(BJ)": 1.08, "CCSD(T)": 1.06}], "agreement": {"margin": 0.05, "all methods": {"on_each_member's_sign": {"agree": 3, "disagree": 0}, "on_each_pair's_order": {"agree": 3, "disagree": 0}}, "PBE0-D3(BJ) against ωB97M-V": {"on_each_member's_sign": {"agree": 3, "disagree": 0}, "on_each_pair's_order": {"agree": 3, "disagree": 0}, "mean_difference": -0.02, "mean_absolute_difference_as_percent_of_the_mean_size": 1.1, "mean_absolute_difference_in_changes_between_members_as_percent_of_their_mean_size": 2.4}, "r²SCAN-D4 against ωB97M-V": {"on_each_member's_sign": {"agree": 3, "disagree": 0}, "on_each_pair's_order": {"agree": 3, "disagree": 0}, "mean_difference": -0.04, "mean_absolute_difference_as_percent_of_the_mean_size": 2.3, "mean_absolute_difference_in_changes_between_members_as_percent_of_their_mean_size": 5.6}, "B2GP-PLYP-D3(BJ) against ωB97M-V": {"on_each_member's_sign": {"agree": 3, "disagree": 0}, "on_each_pair's_order": {"agree": 3, "disagree": 0}, "mean_difference": 0.0367, "mean_absolute_difference_as_percent_of_the_mean_size": 2.9, "mean_absolute_difference_in_changes_between_members_as_percent_of_their_mean_size": 9.6}, "CCSD(T) against ωB97M-V": {"on_each_member's_sign": {"agree": 3, "disagree": 0}, "on_each_pair's_order": {"agree": 3, "disagree": 0}, "mean_difference": -0.01, "mean_absolute_difference_as_percent_of_the_mean_size": 1.0, "mean_absolute_difference_in_changes_between_members_as_percent_of_their_mean_size": 4.0}}}, {"quantity": "the threshold at 0 K of dissociative ionisation, in eV", "methods_and_checks": ["A threshold is the least energy that an electron has to bring for the parts at rest, with no barrier or resonance calculated, and a negative one means that the step gives out energy. Single points in PySCF, in a triple-zeta basis with diffuse functions (quadruple zeta for CCSD(T)), on ωB97X-D3(BJ) structures, with a shared spin–orbit shift and, unless the value is vertical, zero-point energy. A member may never have been made. Each ion has the lowest form that any start reached. Other isomers weren't searched for, and may lie lower. The check that follows covers only the members that are marked as within it. On 16 measured thresholds of dissociative ionisation (of halomethanes, three hydrides and three carbonyls), ωB97M-V is off by a mean of 0.25 eV (2.1%), which passes the limit of 3% that was set beforehand, as do its trends."], "members": [{"member": "e⁻ + InH(NMe3) → In(NMe3)⁺ + H + 2 e⁻ (X = H)", "ωB97M-V": 7.39, "PBE0-D3(BJ)": 7.25, "r²SCAN-D4": 7.4, "B2GP-PLYP-D3(BJ)": 7.16, "CCSD(T)": 7.34}, {"member": "e⁻ + InMe(NMe3) → In(NMe3)⁺ + CH3 + 2 e⁻ (X = Me)", "ωB97M-V": 7.08, "PBE0-D3(BJ)": 6.97, "r²SCAN-D4": 6.94, "B2GP-PLYP-D3(BJ)": 6.89, "CCSD(T)": 7.03}, {"member": "e⁻ + InCl(NMe3) → In(NMe3)⁺ + Cl + 2 e⁻ (X = Cl)", "ωB97M-V": 9.37, "PBE0-D3(BJ)": 9.31, "r²SCAN-D4": 9.46, "B2GP-PLYP-D3(BJ)": 9.24, "CCSD(T)": 9.3}], "agreement": {"margin": 0.05, "all methods": {"on_each_member's_sign": {"agree": 3, "disagree": 0}, "on_each_pair's_order": {"agree": 3, "disagree": 0}}, "PBE0-D3(BJ) against ωB97M-V": {"on_each_member's_sign": {"agree": 3, "disagree": 0}, "on_each_pair's_order": {"agree": 3, "disagree": 0}, "mean_difference": -0.103, "mean_absolute_difference_as_percent_of_the_mean_size": 1.3, "mean_absolute_difference_in_changes_between_members_as_percent_of_their_mean_size": 3.5}, "r²SCAN-D4 against ωB97M-V": {"on_each_member's_sign": {"agree": 3, "disagree": 0}, "on_each_pair's_order": {"agree": 3, "disagree": 0}, "mean_difference": -0.0133, "mean_absolute_difference_as_percent_of_the_mean_size": 1.0, "mean_absolute_difference_in_changes_between_members_as_percent_of_their_mean_size": 10.0}, "B2GP-PLYP-D3(BJ) against ωB97M-V": {"on_each_member's_sign": {"agree": 3, "disagree": 0}, "on_each_pair's_order": {"agree": 3, "disagree": 0}, "mean_difference": -0.183, "mean_absolute_difference_as_percent_of_the_mean_size": 2.3, "mean_absolute_difference_in_changes_between_members_as_percent_of_their_mean_size": 4.4}, "CCSD(T) against ωB97M-V": {"on_each_member's_sign": {"agree": 3, "disagree": 0}, "on_each_pair's_order": {"agree": 3, "disagree": 0}, "mean_difference": -0.0567, "mean_absolute_difference_as_percent_of_the_mean_size": 0.7, "mean_absolute_difference_in_changes_between_members_as_percent_of_their_mean_size": 0.9}}}, {"quantity": "the threshold at 0 K of dissociative attachment, with the electron on what remains, in eV", "methods_and_checks": ["A threshold is the least energy that an electron has to bring for the parts at rest, with no barrier or resonance calculated, and a negative one means that the step gives out energy. Single points in PySCF, in a triple-zeta basis with diffuse functions (quadruple zeta for CCSD(T)), on ωB97X-D3(BJ) structures, with a shared spin–orbit shift and, unless the value is vertical, zero-point energy. A member may never have been made. Each ion has the lowest form that any start reached. Other isomers weren't searched for, and may lie lower. Thresholds of attachment aren't checked against measurements."], "members": [{"member": "e⁻ + InH(NMe3) → In(NMe3)⁻ (as loosely held pieces) + H (X = H)", "note": "In(NMe3)⁻ has 1 stretched or broken In–N bond (4.40 Å). Without the long bond, its pieces are In (Hirshfeld charge -0.89) and C3H9N (Hirshfeld charge -0.11). So this value isn't comparable with an intact ion's. In r²SCAN-D4 and B2GP-PLYP-D3(BJ) the first search's form of In(NMe3)⁻ is lower than the one given, by up to 0.06 eV.", "ωB97M-V": 2.65, "PBE0-D3(BJ)": 2.36, "r²SCAN-D4": 2.38, "B2GP-PLYP-D3(BJ)": 2.59, "CCSD(T)": 2.59}, {"member": "e⁻ + InMe(NMe3) → In(NMe3)⁻ (as loosely held pieces) + CH3 (X = Me)", "note": "In(NMe3)⁻ has 1 stretched or broken In–N bond (4.40 Å). Without the long bond, its pieces are In (Hirshfeld charge -0.89) and C3H9N (Hirshfeld charge -0.11). So this value isn't comparable with an intact ion's. In r²SCAN-D4 and B2GP-PLYP-D3(BJ) the first search's form of In(NMe3)⁻ is lower than the one given, by up to 0.06 eV.", "ωB97M-V": 2.33, "PBE0-D3(BJ)": 2.07, "r²SCAN-D4": 1.92, "B2GP-PLYP-D3(BJ)": 2.32, "CCSD(T)": 2.27}, {"member": "e⁻ + InCl(NMe3) → In(NMe3)⁻ (as loosely held pieces) + Cl (X = Cl)", "note": "In(NMe3)⁻ has 1 stretched or broken In–N bond (4.40 Å). Without the long bond, its pieces are In (Hirshfeld charge -0.89) and C3H9N (Hirshfeld charge -0.11). So this value isn't comparable with an intact ion's. In r²SCAN-D4 and B2GP-PLYP-D3(BJ) the first search's form of In(NMe3)⁻ is lower than the one given, by up to 0.06 eV.", "ωB97M-V": 4.62, "PBE0-D3(BJ)": 4.41, "r²SCAN-D4": 4.44, "B2GP-PLYP-D3(BJ)": 4.67, "CCSD(T)": 4.55}], "agreement": {"margin": 0.05, "all methods": {"on_each_member's_sign": {"agree": 3, "disagree": 0}, "on_each_pair's_order": {"agree": 3, "disagree": 0}}, "PBE0-D3(BJ) against ωB97M-V": {"on_each_member's_sign": {"agree": 3, "disagree": 0}, "on_each_pair's_order": {"agree": 3, "disagree": 0}, "mean_difference": -0.253, "mean_absolute_difference_as_percent_of_the_mean_size": 7.9, "mean_absolute_difference_in_changes_between_members_as_percent_of_their_mean_size": 3.5}, "r²SCAN-D4 against ωB97M-V": {"on_each_member's_sign": {"agree": 3, "disagree": 0}, "on_each_pair's_order": {"agree": 3, "disagree": 0}, "mean_difference": -0.287, "mean_absolute_difference_as_percent_of_the_mean_size": 9.0, "mean_absolute_difference_in_changes_between_members_as_percent_of_their_mean_size": 10.0}, "B2GP-PLYP-D3(BJ) against ωB97M-V": {"on_each_member's_sign": {"agree": 3, "disagree": 0}, "on_each_pair's_order": {"agree": 3, "disagree": 0}, "mean_difference": -0.00667, "mean_absolute_difference_as_percent_of_the_mean_size": 1.3, "mean_absolute_difference_in_changes_between_members_as_percent_of_their_mean_size": 4.8}, "CCSD(T) against ωB97M-V": {"on_each_member's_sign": {"agree": 3, "disagree": 0}, "on_each_pair's_order": {"agree": 3, "disagree": 0}, "mean_difference": -0.0633, "mean_absolute_difference_as_percent_of_the_mean_size": 2.0, "mean_absolute_difference_in_changes_between_members_as_percent_of_their_mean_size": 0.4}}}]}